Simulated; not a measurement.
{"material": "amorphous SiO₂/largely crystalline HfO₂ with an oxide layer of 50% Ac and 50% Ge", "family": "dipole layers between amorphous silica and largely crystalline hafnia", "design": {"dopant": "Ge", "codopant": "Ac", "share": 50}, "added_cations_1e14_per_cm2": {"Ac": 3.63, "Ge": 3.63}, "method": "Learned potentials made this structure. NEP89 quenched the two films, and PET-MAD relaxed them, and then, with every mass set to 25 u, melted the middle of the stack at 5000 K, held it at 3200 K for 4.5 ps, cooled it to 1400 K in 9 ps and then to 100 K, and relaxed it. r²SCAN at 500 eV (PAW, Γ point, dipole correction) then relaxed it for up to 12 steps, towards 0.12 eV/Å. Atoms tagged 0 stayed where the potentials put them, and those tagged 2 moved as one body. The undoped stacks' and crystalline oxides' values were calculated beforehand in the DFT code, with the same PAW files. A threshold shift is the vacuum step of a blank, which is the same stack with a layer of HfO₂, less this stack's.", "check_against_measurements": "This method missed its check: for six elements, differences between mean shifts were 0.32 V off, where 0.25 was allowed and predicting no change gives 0.44. That supports a large change's direction, and not its size. The other quantities are unchecked. No measured shift was compared for Ac. No measured shift was compared for Ge.", "limits": "There is no silicon channel, gate metal or fixed charge, and the layer was put at the interface by hand. The potentials have no explicit long-range electrostatics. PET-MAD's energies favour large dipoles more than r²SCAN's do, so it probably exaggerates differences between layers. The slab's free faces can set its gap. The melt's height is fixed by an assumed volume for each oxide, which the added thickness mostly repeats.", "note": "This is one small glass. Its step scatters from glass to glass by 0.6 to 1.2 V, depending on the layer, so only the mean of many is a prediction. A state's shares are as the DFT code divides it among the atoms, and another division would give other shares.", "zero_of_the_shifts": "The blank only adds HfO₂ to HfO₂, which should shift nothing, yet its vacuum step lies 0.26 ± 0.05 V from that of the stack with no layer, for an unknown cause. So the zero of these shifts is unsure by about that much, and those from the blank were mostly more negative than the measured ones.", "threshold_shift_of_all_cells_V": {"mean": -0.442, "standard_error": 0.082, "cells": 124, "mean_from_the_stack_with_no_layer": -0.177}, "r2SCAN": {"vacuum_step_hafnia_less_silica_eV": -0.18, "slab_gap_eV": 3.985, "highest_filled_state_shares": {"O": 0.95, "Si": 0.0, "Hf": 0.05, "Ac": 0.0, "Ge": 0.0}, "lowest_empty_state_shares": {"O": 0.68, "Si": 0.18, "Hf": 0.03, "Ac": 0.06, "Ge": 0.05}, "threshold_shift_V": -0.818, "largest_force_left_eV_per_angstrom": 0.2, "dopants": {"Ac": {"effective_coordination_number": 5.85, "oxygen_bond_angstrom": 2.524, "share_of_its_oxygens_on_Si": 0.23, "share_of_its_oxygens_on_Hf": 0.73}, "Ge": {"effective_coordination_number": 4.22, "oxygen_bond_angstrom": 1.788, "share_of_its_oxygens_on_Si": 0.28, "share_of_its_oxygens_on_Hf": 0.67}}, "Si_O_Si_bridges": 44, "oxygens_on_one_Si": 8, "O_O_bonds": 0}, "structure_from_the_learned_potentials": {"cell_angstrom": [10.5, 10.5, 30.0], "elements": "O O Si Si Si Si O Si O O O Si O O O O O O O O Si Si Si Si O O O O O O O Si O O O O O O Si O Si O O O Si Si Si Si O O Si Si Si O O O Si O O O O O O Si Si Si O O O O O O Hf O O O Hf O Hf O O Hf Hf O Hf O O O O Hf O Hf Hf O O O O O O O O O O O O O O O O Hf O O Hf Hf O Hf O O O O Hf Hf Hf O Hf Hf Hf Hf O O O O O O Hf O O O O Hf Hf O O Hf Ac O O Ge O Ac O O O O Ge O O O Ge O O O Ac Ac Ge O", "tags": "0100001111100111010100100100001000100110110110111110111110110001001100001121112222212221222111221122212121111112122221121212122112112221121121211111111111111111111111", "positions_angstrom": [[1.488, 1.186, 7.101], [3.464, 1.539, 9.733], [5.208, 3.607, 6.445], [2.001, 6.512, 8.666], [0.108, 1.765, 7.795], [2.524, 10.424, 6.875], [8.802, 2.92, 11.332], [4.839, 10.284, 13.639], [2.184, 3.398, 10.882], [1.752, 0.698, 11.453], [3.201, 10.306, 13.617], [10.142, 4.735, 8.095], [2.964, 9.984, 8.394], [9.138, 8.074, 10.614], [4.595, 9.79, 10.534], [4.708, 2.624, 14.985], [0.076, 7.246, 5.302], [8.906, 7.493, 13.248], [6.92, 10.474, 6.314], [5.483, 9.032, 12.776], [5.449, 0.636, 6.648], [6.545, 5.991, 6.587], [3.449, 4.366, 11.362], [3.738, 6.014, 6.31], [5.057, 3.62, 8.061], [6.737, 4.071, 10.157], [7.717, 6.801, 5.831], [5.443, 2.107, 5.968], [2.614, 6.814, 5.477], [1.752, 9.341, 5.943], [2.278, 7.218, 10.041], [5.653, 4.68, 9.125], [9.348, 0.839, 7.286], [1.266, 7.563, 7.67], [6.483, 7.955, 10.345], [9.539, 5.99, 7.275], [3.376, 6.123, 7.895], [2.406, 8.443, 12.172], [8.284, 4.221, 10.605], [9.103, 8.836, 6.416], [5.901, 9.197, 11.247], [0.616, 1.759, 9.396], [10.342, 3.314, 7.315], [7.338, 10.046, 11.015], [5.208, 2.717, 13.483], [9.23, 7.217, 6.231], [1.999, 1.887, 10.318], [8.685, 6.855, 14.752], [4.372, 4.929, 10.146], [9.107, 4.444, 9.251], [1.996, 9.985, 12.532], [4.172, 0.146, 9.273], [1.988, 6.985, 11.596], [6.674, 3.419, 13.313], [8.504, 5.601, 11.475], [0.438, 6.665, 11.878], [9.353, 6.916, 11.799], [7.96, 9.428, 8.511], [0.571, 9.904, 13.248], [5.372, 1.143, 12.942], [6.523, 4.466, 6.019], [3.907, 4.44, 5.882], [3.986, 0.092, 6.128], [7.852, 8.806, 9.976], [1.427, 7.761, 6.053], [8.323, 10.082, 7.084], [7.523, 2.731, 15.974], [2.831, 5.702, 12.096], [5.176, 6.732, 6.12], [1.083, 5.178, 8.706], [6.45, 5.825, 8.237], [5.37, 0.556, 8.267], [7.537, 7.104, 20.575], [5.726, 8.178, 21.033], [7.515, 4.276, 22.876], [0.528, 5.007, 19.248], [5.755, 9.572, 19.625], [9.159, 5.566, 20.939], [7.516, 8.057, 24.255], [0.52, 6.811, 22.674], [4.016, 4.282, 22.886], [5.766, 5.393, 23.16], [4.014, 8.06, 24.261], [5.408, 9.959, 15.126], [5.766, 0.149, 23.168], [0.516, 4.281, 22.886], [9.265, 1.512, 24.648], [7.284, 3.187, 18.894], [2.265, 1.516, 24.655], [4.015, 2.812, 24.279], [5.766, 1.514, 24.646], [0.464, 6.744, 20.45], [7.523, 1.811, 20.569], [0.154, 7.468, 18.237], [2.266, 9.209, 24.692], [2.266, 3.961, 24.699], [9.352, 8.042, 20.558], [4.213, 0.541, 19.047], [9.262, 3.957, 24.697], [0.518, 9.535, 22.876], [4.008, 1.563, 22.692], [1.982, 8.168, 20.319], [2.264, 6.766, 24.639], [7.199, 8.364, 18.963], [7.514, 1.559, 22.69], [0.814, 0.546, 19.06], [4.34, 3.169, 18.789], [2.184, 2.919, 20.308], [9.265, 0.484, 21.016], [2.431, 4.345, 18.676], [5.755, 2.998, 20.932], [4.004, 6.811, 22.675], [8.96, 4.436, 19.082], [0.518, 8.059, 24.26], [5.768, 9.204, 24.687], [2.266, 0.154, 23.173], [7.516, 9.531, 22.869], [5.681, 5.709, 21.071], [9.286, 2.552, 14.137], [4.014, 9.536, 22.876], [2.543, 9.803, 19.264], [0.515, 2.812, 24.28], [4.024, 1.906, 20.583], [9.267, 6.762, 24.627], [0.494, 1.747, 20.662], [9.266, 5.392, 23.159], [2.265, 5.399, 23.164], [3.904, 7.018, 20.544], [5.71, 0.47, 21.128], [5.769, 3.958, 24.698], [0.712, 1.071, 15.533], [2.41, 0.42, 21.026], [5.764, 6.764, 24.626], [0.517, 1.564, 22.693], [7.516, 2.81, 24.276], [9.606, 9.695, 16.212], [4.06, 5.654, 19.022], [9.264, 9.202, 24.685], [2.111, 2.738, 17.494], [5.748, 4.475, 19.515], [9.267, 0.148, 23.169], [7.364, 5.712, 19.08], [7.514, 6.805, 22.672], [9.109, 1.214, 15.822], [1.122, 9.054, 15.473], [9.409, 4.921, 17.192], [9.383, 2.894, 20.367], [7.923, 3.628, 14.524], [8.158, 5.345, 14.606], [9.173, 9.601, 18.659], [10.142, 6.914, 15.522], [9.842, 1.835, 17.553], [7.167, 0.542, 19.12], [8.049, 0.014, 14.119], [1.112, 1.361, 17.266], [1.861, 5.554, 17.041], [7.525, 7.818, 15.416], [4.239, 3.5, 12.452], [7.208, 9.535, 15.31], [7.352, 0.104, 16.683], [2.176, 10.253, 17.263], [2.303, 5.731, 21.022], [9.242, 0.94, 12.29], [5.479, 1.757, 17.006], [0.21, 6.07, 17.141], [4.117, 8.493, 19.028]]}, "structure_after_r2SCAN": {"cell_angstrom": [10.5, 10.5, 30.0], "elements": "O O Si Si Si Si O Si O O O Si O O O O O O O O Si Si Si Si O O O O O O O Si O O O O O O Si O Si O O O Si Si Si Si O O Si Si Si O O O Si O O O O O O Si Si Si O O O O O O Hf O O O Hf O Hf O O Hf Hf O Hf O O O O Hf O Hf Hf O O O O O O O O O O O O O O O O Hf O O Hf Hf O Hf O O O O Hf Hf Hf O Hf Hf Hf Hf O O O O O O Hf O O O O Hf Hf O O Hf Ac O O Ge O Ac O O O O Ge O O O Ge O O O Ac Ac Ge O", "tags": "0100001111100111010100100100001000100110110110111110111110110001001100001121112222212221222111221122212121111112122221121212122112112221121121211111111111111111111111", "positions_angstrom": [[1.488, 1.186, 7.101], [3.434, 1.517, 9.755], [5.208, 3.607, 6.445], [2.001, 6.512, 8.666], [0.108, 1.765, 7.795], [2.524, 10.424, 6.875], [8.814, 3.049, 11.403], [4.818, 10.364, 13.787], [2.177, 3.415, 10.881], [1.708, 0.746, 11.55], [3.175, 10.304, 13.722], [10.142, 4.735, 8.095], [2.964, 9.984, 8.394], [9.143, 8.173, 10.639], [4.614, 9.816, 10.537], [4.614, 2.793, 15.195], [0.076, 7.246, 5.302], [8.883, 7.653, 13.258], [6.92, 10.474, 6.314], [5.495, 9.185, 12.832], [5.449, 0.636, 6.648], [6.545, 5.991, 6.587], [3.413, 4.406, 11.404], [3.738, 6.014, 6.31], [5.057, 3.62, 8.061], [6.754, 4.095, 10.138], [7.717, 6.801, 5.831], [5.443, 2.107, 5.968], [2.614, 6.814, 5.477], [1.752, 9.341, 5.943], [2.25, 7.246, 10.034], [5.653, 4.68, 9.125], [9.348, 0.839, 7.286], [1.266, 7.563, 7.67], [6.498, 8.029, 10.423], [9.539, 5.99, 7.275], [3.376, 6.123, 7.895], [2.219, 8.527, 12.193], [8.283, 4.313, 10.632], [9.103, 8.836, 6.416], [5.913, 9.288, 11.311], [0.619, 1.754, 9.394], [10.342, 3.314, 7.315], [7.343, 10.153, 11.025], [5.065, 2.843, 13.673], [9.23, 7.217, 6.231], [1.98, 1.884, 10.369], [8.537, 7.152, 14.804], [4.376, 4.908, 10.17], [9.12, 4.49, 9.268], [1.923, 10.055, 12.696], [4.172, 0.146, 9.273], [1.92, 7.052, 11.599], [6.495, 3.618, 13.448], [8.429, 5.72, 11.469], [0.376, 6.668, 11.844], [9.307, 7.01, 11.832], [7.96, 9.428, 8.511], [0.547, 10.102, 13.511], [5.234, 1.282, 13.12], [6.523, 4.466, 6.019], [3.907, 4.44, 5.882], [3.986, 0.092, 6.128], [7.845, 8.891, 10.018], [1.427, 7.761, 6.053], [8.323, 10.082, 7.084], [7.354, 3.228, 16.178], [2.794, 5.778, 12.069], [5.176, 6.732, 6.12], [1.083, 5.178, 8.706], [6.45, 5.825, 8.237], [5.37, 0.556, 8.267], [7.011, 7.755, 21.103], [5.206, 8.824, 21.59], [6.983, 4.946, 23.426], [0.039, 5.761, 19.772], [5.21, 10.202, 20.164], [8.637, 6.186, 21.516], [6.984, 8.727, 24.805], [-0.012, 7.481, 23.224], [3.483, 4.952, 23.436], [5.234, 6.063, 23.709], [3.481, 8.73, 24.811], [5.354, 10.013, 15.252], [5.234, 0.819, 23.718], [-0.017, 4.951, 23.435], [8.733, 2.182, 25.198], [6.784, 3.842, 19.357], [1.732, 2.186, 25.205], [3.483, 3.482, 24.829], [5.233, 2.184, 25.195], [-0.017, 7.351, 21.09], [7.027, 2.408, 21.044], [-0.201, 8.232, 18.264], [1.733, 9.879, 25.242], [1.733, 4.631, 25.248], [8.875, 8.619, 20.909], [3.668, 1.145, 19.59], [8.73, 4.627, 25.247], [-0.014, 10.205, 23.425], [3.476, 2.233, 23.242], [1.446, 8.762, 20.838], [1.732, 7.436, 25.189], [6.646, 8.999, 19.501], [6.982, 2.229, 23.24], [0.261, 1.08, 19.63], [3.818, 3.773, 19.27], [1.649, 3.539, 20.832], [8.691, 1.138, 21.557], [1.907, 4.895, 19.149], [5.25, 3.623, 21.426], [3.471, 7.481, 23.225], [8.472, 5.136, 19.613], [-0.015, 8.729, 24.81], [5.235, 9.874, 25.237], [1.733, 0.824, 23.723], [6.983, 10.201, 23.419], [5.156, 6.342, 21.605], [9.099, 2.885, 14.298], [3.482, 10.206, 23.425], [2.006, 10.411, 19.813], [-0.017, 3.482, 24.83], [3.506, 2.534, 21.083], [8.734, 7.432, 25.177], [-0.016, 2.319, 21.18], [8.733, 6.062, 23.709], [1.733, 6.069, 23.714], [3.391, 7.625, 21.09], [5.23, 1.113, 21.652], [5.236, 4.628, 25.248], [0.352, 1.466, 15.93], [1.881, 1.05, 21.576], [5.231, 7.434, 25.176], [-0.015, 2.234, 23.243], [6.983, 3.48, 24.826], [9.062, 10.008, 16.296], [3.504, 6.249, 19.584], [8.732, 9.872, 25.235], [1.409, 3.287, 18.058], [5.218, 5.095, 20.038], [8.735, 0.818, 23.718], [6.84, 6.356, 19.634], [6.982, 7.475, 23.221], [8.779, 1.633, 15.986], [0.826, 9.452, 15.923], [8.92, 5.587, 17.713], [8.922, 3.493, 20.732], [7.728, 3.951, 14.624], [7.995, 5.649, 14.671], [8.648, 10.166, 18.944], [9.924, 7.23, 15.688], [9.312, 2.032, 17.881], [6.602, 1.191, 19.535], [7.817, 0.464, 14.334], [0.608, 1.812, 17.71], [1.389, 6.018, 17.493], [7.354, 8.118, 15.366], [4.11, 3.583, 12.582], [7.178, 9.87, 15.597], [6.996, 0.574, 16.924], [1.647, 10.78, 17.809], [1.796, 6.365, 21.633], [9.18, 1.108, 12.506], [5.394, 2.405, 17.45], [-0.231, 6.66, 17.473], [3.589, 9.09, 19.593]]}, "run_times": ["melt and quench of 2 cells with the learned potential PET-MAD, 64 runs (166 atoms): 2,563 to 6,130 s each on 4 vCPUs (AMD EPYC, Intel Xeon).", "r²SCAN relaxation, 128 runs (166 atoms): 280 to 3,673 s each on 16 vCPUs (AMD EPYC, Intel Xeon).", "HSE06 single point, 4 runs (166 atoms): 729 to 1,142 s each on 16 vCPUs (AMD EPYC)."]}